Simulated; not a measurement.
{"formula": "Sc5Sn2Sb", "space_group": "I4/mcm", "property": "relaxed structure and formation energy", "method": {"name": "r²SCAN", "program": "dft", "known_error": "On alloys and other crystals with few anions or none in our tests, it missed measured formation enthalpies by 0.05 eV per atom and volumes by 1.5% on average. Its competing phases and elements may have used any of our builds. Put on one zero, their energies agreed within 0.13 meV per atom in nine of ten, but about one magnetic run in fifty ended in another state."}, "notes": ["The values with spin–orbit coupling rest on a further run, with no atom moved and the spins started along c. All the others leave it out.", "The hull is built from a list of measured and predicted phases of these elements, in the same method. Most of those were relaxed by a learned potential and then loosely by DFT, which in a few left the potential's cell as it was.", "In our tests the cohesive energies of 22 transition metals missed by 0.4 eV per atom on average, and a compound carries its elements' errors in proportion.", "The states at the Fermi level are averaged over about 0.1 eV.", "A label such as Sc1 counts that element's sites, in the structure's order.", "Our list of phases has no other structure of this formula, so none was compared.", "r²SCAN puts grey tin, the reference for Sn, about 0.1 eV per atom too far below white tin, the metal (against the real difference in Mehl et al., arXiv:2010.07168). So a metal's formation energy can be about 0.1 eV too high for each Sn atom, as our fit to measured intermetallics also finds, with a wide scatter. That changes its energy above the hull only where elemental Sn is a competing phase.", "r²SCAN can give a metal moments that are too large, or that the real one lacks, and can choose the wrong order."], "structure": {"cell": {"a": 7.593, "c": 13.009}, "sites": [["Sc", "4c", 0, 0, 0], ["Sc", "16l", 0.1574, 0.6574, 0.1525], ["Sn", "8h", 0.3565, 0.8565, 0], ["Sb", "4a", 0, 0, 0.25]], "relaxed_in": "r²SCAN", "before_relaxation": {"source": "a guess, made by putting other elements into a known structure and scaling its cell", "space_group": "I4/mcm", "cell": {"a": 7.374, "c": 13.47}, "sites": [["Sc", "4c", 0, 0, 0], ["Sc", "16l", 0.1701, 0.6701, 0.137], ["Sn", "8h", 0.3803, 0.8803, 0], ["Sb", "4a", 0, 0, 0.25]]}}, "values": {"formation_energy_eV_per_atom": -0.734, "energy_above_hull_meV_per_atom": 92, "cohesive_energy_eV_per_atom": 4.38, "band_gap_eV": 0.0, "states_at_fermi_level_per_eV_per_atom": 0.79, "unenhanced_sommerfeld_coefficient_mJ_per_K2_per_mol_of_atoms": 1.87, "density_g_per_cm3": 5.17, "volume_Å3_per_atom": 23.44, "magnetic_order": "ferromagnetic", "kind_of_order_is_decided_in_this_method": true, "net_moment_μB_per_formula_unit": 2.39, "formation_energy_with_spin_orbit_eV_per_atom": -0.734, "band_gap_with_spin_orbit_eV": 0.0, "states_at_fermi_level_with_spin_orbit_per_eV_per_atom": 0.8, "dimensions_of_bonding": 3, "is_polar": false, "nearest_neighbours_Å": {"Sc–Sn": 2.92, "Sc–Sb": 3.13}, "neighbours": {"Sc1": "4 Sn at 2.92 Å, 2 Sb at 3.25 Å and 8 Sc at 3.48 Å", "Sc2": "3 Sn (1 at 2.92 and 2 at 3.03 Å), 2 Sb at 3.13 Å and 6 Sc at 3.22 to 3.49 Å", "Sn": "8 Sc (4 at 2.92 and 4 at 3.03 Å) and 1 Sn at 3.08 Å", "Sb": "10 Sc (8 at 3.13 and 2 at 3.25 Å)"}, "lowest_mixture_of_other_formulas": [{"formula": "Sc5Sn3", "space_group": "P6_3/mcm", "share_of_atoms": 0.667, "formation_energy_eV_per_atom": -0.753, "structure_is_from": "the Materials Project"}, {"formula": "Sc5Sb3", "space_group": "Pnma", "share_of_atoms": 0.333, "formation_energy_eV_per_atom": -0.973, "structure_is_from": "the Materials Project"}], "energy_above_that_mixture_meV_per_atom": 92}, "notes_on_the_results": {"notes": ["DFT reaches this structure both by itself and after a learned potential has taken the relaxation's first steps. No distortion of lower symmetry was looked for, except any that an order of spins or orbitals brings, so the crystal may be unstable against one.", "The formation energy is relative to hcp Sc (ferromagnetic in r²SCAN, unlike the real metal; the moments lower that metal by about 40 meV per Sc atom), grey Sn and rhombohedral Sb."]}, "run_times": {"relaxation_and_ground_state": ["The learned potential PET-MAD, first guess at the structure, which DFT may not use (16 atoms): 16 s on 4 vCPUs (AMD EPYC).", "r²SCAN single point, 3 runs (16 atoms): from 15 s (5×5×5 k-mesh, light settings) to 26 s (3×3×3 k-mesh, spin-polarised) on 4 vCPUs (Intel Xeon), summing to 58 s.", "r²SCAN single point, 19 runs (spin-polarised): from 11 s (16 atoms, 128 k-points, light settings) to 62 s (32 atoms, 128 k-points) on 16 vCPUs, summing to 8.9 min.", "r²SCAN relaxation, 4 runs (spin-polarised): from 20 s (16 atoms, 75 k-points, 5 steps) to 3.0 min (32 atoms, 128 k-points, 4 steps) on 16 vCPUs, summing to 4.5 min.", "r²SCAN single point with band energies (16 atoms, 256 k-points, bands at 70 k-points, spin-polarised): 34 s on 16 vCPUs (AMD EPYC).", "r²SCAN single point with density of states (16 atoms, 75 k-points, 600-point k-mesh for the density of states, spin-polarised): 67 s on 16 vCPUs (Intel Xeon).", "r²SCAN+SOC single point with density of states (16 atoms, 75 k-points, 600-point k-mesh for the density of states): 56 s on 16 vCPUs (AMD EPYC).", "Together these used 4.4 vCPU-hours."]}}